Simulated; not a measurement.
{"formula": "MgTiPd2Ga2", "space_group": "P-3m1", "property": "optical response and colour of a metal", "method": {"name": "r²SCAN", "program": "dft", "known_error": "In our tests on 21 metals, its reflectance near 633 nm missed the measured one by 4 percentage points in the median, but by 19 to 28 in copper, TiN and AuAl₂, and in an earlier test by 38 in VN."}, "notes": ["The spectrum is that of independent particles, without local fields or spin–orbit coupling. The free electrons' damping isn't calculated, but taken as 0.1 eV. The transitions between bands are smeared by 0.1 eV, and their lifetimes, which would smooth peaks and dips, are left out.", "A reflectance is a flat surface's at normal incidence, and the colour is that of its mirror reflection in daylight. They and ε are means over polarisations. The film is free-standing and has that mean ε, and the sunlight is AM1.5G. The sphere is far smaller than the wavelength, and a value for a range is a mean over photon energy. The dip is the lowest clear local minimum from 390 to 750 nm, and its place is only rough.", "The lowest plasmon is taken as the first energy at which ε₁ rises through zero with an ε₂ under 2, or under 5 if that zero is sharp. The strongest peak of energy loss can lie far higher. Over 8 eV ε₁ often grazes zero, so the plasmon can be many eV wide, and another zero could have counted. Its energy hasn't been tested against measurement."], "values": {"unscreened_plasma_energy_of_free_electrons_eV": 4.73, "least_unscreened_plasma_energy_over_polarisations_eV": 4.47, "polarisation_of_plasmon_and_onset": "along c", "lowest_plasmon_eV": 13.42, "interband_onset_eV": null, "reflectance_percent": {"450 nm": 46, "550 nm": 51, "633 nm": 55, "650 nm": 54}, "permittivity_at_633_nm": {"ε1": -2.3, "ε2": 21}, "dip_in_reflectance": {"wavelength_nm": 460, "reflectance_percent": 46}, "interband_ε2": {"0.5 eV": 49, "0.75 eV": 16, "1 eV": 15, "1.25 eV": 15, "1.5 eV": 23, "2 eV": 20, "3 eV": 14, "5 eV": 7.1}, "plasmonic_quality_−ε1/ε2_at_633_nm": 0.11, "colour_CIELAB": {"L*": 77, "a*": 3, "b*": 5, "C*": 6}, "sunlight_absorbed_by_an_opaque_piece_percent": 44, "daylight_through_a_10_nm_film_percent": 29, "width_of_hyperbolic_range_eV": 0.0, "absorption_of_a_small_sphere_in_water_um2_per_um3": {"400 to 700 nm": 15, "700 to 1350 nm": 7.0}, "mean_interband_ε2_from_800_to_2500_nm": 19}, "structure": {"cell": {"a": 4.342, "c": 5.853}, "sites": [["Mg", "1a", 0, 0, 0], ["Ti", "1b", 0, 0, 0.5], ["Pd", "2d", "1/3", "2/3", 0.2595], ["Ga", "2d", "1/3", "2/3", 0.7276]], "relaxed_in": "r²SCAN", "starting_structure": "a calculated one from the Alexandria database"}, "ground_state": {"method": "r²SCAN", "program": "dft", "energy_above_hull_meV_per_atom": 59, "magnetic_order": "none"}, "notes_on_the_results": {"notes": ["The free electrons' plasma energy is 4.73 eV (4.5 across c and 5.2 along c). The plasmon is given for light polarised along c, where the crystal conducts best. That polarisation's ε₁ first rises through zero at 1.06 eV, but with an ε₂ of 17 that is too damped to count as a plasmon. The lowest zero that is sharp, or has little loss, is the plasmon at 13.42 eV.", "Up to 8 eV, the mean ε₂ of the transitions between bands has local peaks of 24 at 1.6 eV and 16 at 3.2 eV. For light polarised along c, the ε₂ of the transitions between bands is already over 1 at 0.3 eV, the lowest energy that is looked at, so no onset is given. A clear window, in which it stays under 1 just above the plasmon, is looked for only where the plasmon lies under 5 eV.", "At 633 nm, by axis, ε is 2.8 + 17i across c and −13 + 29i along c. Depending on the polarisation, it reflects 49% across c and 68% along c, a contrast of 19 points.", "Between 0.5 and 5 eV, a small sphere of it in water absorbs with its most prominent peak at 1.20 eV, where its cross-section for each volume is 8.2 μm² per μm³ and ε is −3.7 + 13i for the polarisation that absorbs most. By 5 eV that cross-section has risen further, to 77. The sphere's plasmon needs ε₁ near −3.5 and a small ε₂.", "From 1.67 eV to 3.34 eV, ε₁ is negative for one polarisation and positive for another, and that is the widest of several such stretches. But to count as hyperbolic it has to be larger in size than ε₂ in both, and no such range is 0.05 eV wide. Within that stretch it comes nearest at 2.68 eV, where ε is 5.7 + 13i across c and −5.3 + 12i along c."]}, "run_times": {"this_property": ["r²SCAN single point with independent-particle optics (6 atoms, 800 k-points, 89 bands, k·p interpolation between the k-points): 63 s on 4 vCPUs (AMD EPYC)."]}}